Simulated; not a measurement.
{"formula": "CuAsF5", "space_group": "C2/c", "property": "one free layer's structure and bands, and the energy to peel it off the crystal", "method": {"name": "r²SCAN+rVV10, with HSE06 for the gap that is marked so", "program": "dft", "known_error": "Layers with moments or a Hubbard U are all but untested against measurement, and in our tests of r²SCAN+rVV10 on others its exfoliation energies lay within the wide scatter of measurements for three crystals and 35% under the one measurement for a fourth, the gaps of 11 monolayers were on average a fifth narrower than tunnelling spectra give on a substrate (which itself narrows them), and the ionisation energies of three dichalcogenides were within 0.15 eV of the usual values on a substrate, so that with the narrow gaps their affinities came out 0.4 to 0.6 eV too large, while wide-gap BN's ionisation energy was 1.5 eV too small. Those tests were all without HSE06."}, "notes": ["Energies are for each Å² that the layer has in the crystal.", "Here k is in the reciprocal vectors of the layer's cell.", "The layer's values leave out spin–orbit coupling.", "The free layer keeps the order of spins that it has within the crystal, and no other was tried.", "The layer was relaxed with about 14 Å of vacuum between its images, keeping its symmetry, and wasn't tested for distortions or unstable vibrations.", "The space group and the ground state are the bulk crystal's, as are the sizes of the errors in the later notes, though their warnings about the method hold for the layer too.", "The remaining notes are on the crystal's structure and ground state.", "Without a U, the gap in r²SCAN+rVV10 of a compound with moments on an open d shell can be several times too narrow.", "r²SCAN+rVV10 can choose the wrong magnetic order, or give one to a crystal that really has none."], "caution": "Some of these results are doubtful; see the notes after them.", "values": {"exfoliation_energy_meV_per_Å2": null, "layer_band_gap_eV": null, "layer_spacing_in_the_crystal_Å": 3.86, "shortest_contact_between_layers_Å": 2.45}, "structure": {"free_layer": {"layer_group_in_its_standard_setting": "p112/a", "cell": {"a": 5.96, "b": 7.452, "gamma": 93.54}, "columns": ["element", "x", "y", "height_Å", "moment_within_its_sphere_μB"], "atoms": [["Cu", 0.0, 0.0, 0.0, 0.73], ["Cu", 0.0, 0.5, 0.0, -0.73], ["As", 0.5, 0.25, -0.53, 0.0], ["As", 0.5, 0.75, 0.53, 0.0], ["F", 0.3355, 0.355, -1.68, 0.0], ["F", 0.6645, 0.145, -1.68, 0.0], ["F", 0.2842, 0.0317, -0.792, 0.05], ["F", 0.7158, 0.4683, -0.792, -0.05], ["F", 0.0, 0.75, -0.353, 0.0], ["F", 0.0, 0.25, 0.353, 0.0], ["F", 0.2842, 0.5317, 0.792, -0.05], ["F", 0.7158, 0.9683, 0.792, 0.05], ["F", 0.3355, 0.855, 1.68, 0.0], ["F", 0.6645, 0.645, 1.68, 0.0]], "relaxed_in": "r²SCAN+rVV10"}, "bulk_crystal": {"cell": {"a": 6.682, "b": 7.729, "c": 7.193, "beta": 100.56}, "sites": [["Cu", "4a", 0, 0, 0], ["As", "4e", 0, 0.4385, 0.25], ["F", "4e", 0, 0.9343, 0.25], ["F", "8f", 0.1197, 0.2794, 0.1366], ["F", "8f", 0.2245, 0.4204, 0.4745]], "relaxed_in": "r²SCAN+rVV10", "starting_structure": "a calculated one from the Alexandria database"}}, "ground_state": {"method": "r²SCAN+rVV10", "program": "dft", "energy_above_hull_meV_per_atom": 59, "magnetic_order": "antiferromagnetic"}, "notes_on_the_results": {"notes": ["The state of the free layer is in doubt, since its cell was still changing at our limit on its steps. So the relaxed layer's figures are unreliable, and none is given as a value. Its structure is given as its runs left it.", "The layer changes its shape when it's freed, with atoms moving by up to 0.9 Å.", "The layer's gap comes out indirect, with its valence top at k = (0.5, 0) and its conduction bottom at k = (0.5, −0.5), but by under 0.1 eV, too little for the method to settle.", "In HSE06, by the DFT code, at the same positions and without spin–orbit coupling, the layer's gap is 4.64 eV. The crystal's gap in HSE06 is 4.70 eV.", "Another pattern of opposed spins may be lower in the crystal.", "The shortest contact between the crystal's layers is Cu–F, which may be partly a chemical bond, unlike those in the van der Waals crystals of our tests."]}, "run_times": {"this_property": ["r²SCAN+rVV10 single point, 14 runs (14 atoms, spin-polarised): from 8 s to 14 s (both of those: 112 k-points) on 16 vCPUs (AMD EPYC), summing to 2.5 min.", "r²SCAN+rVV10 relaxation in a fixed cell, 12 runs (14 atoms, 16 k-points, spin-polarised, cell with vacuum): from 16 s (5 steps) to 29 s (10 steps) on 16 vCPUs, summing to 4.2 min.", "r²SCAN+rVV10 single point with band energies, 2 runs (14 atoms, 12 k-points, spin-polarised, cell with vacuum): 27 s (bands at 55 k-points) and 31 s (bands at 50 k-points) on 16 vCPUs (AMD EPYC).", "HSE06 single point with band energies (14 atoms, 12 k-points, bands at 2 k-points, spin-polarised, cell with vacuum): 32 s on 32 vCPUs (AMD EPYC).", "HSE06 single point with band energies (14 atoms, 45 k-points, bands at 2 k-points, spin-polarised): 40 s on 16 vCPUs (AMD EPYC).", "Together these used 2.5 vCPU-hours."]}}